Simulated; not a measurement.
{"material": "amorphous In₈₅Ge₁₅ oxide", "family": "amorphous oxide semiconductors", "design": {"base": "In", "second": "Ge", "second_percent": 15, "third": null, "third_percent": 0, "fourth": null, "fourth_percent": 0}, "nominal_atomic_percent": {"Ge": 5.83, "In": 33.01, "O": 61.17}, "method": "One cell of this glass, which learned potentials quenched from the melt and DFT then relaxed. One cell's values scatter about the glass's. Springs kept the hot anions from pairing. So fast a quench leaves more disorder than a real glass has, and the composition may really crystallise or unmix. VASP then calculated the cells in r²SCAN+rVV10 at one k-point, without spin. A cell counts as relaxed if no force is over 0.15 eV/Å. A learned potential proposes how the ions follow a strain or a field, and directions in which it slides are pinned. That can leave one cell's modulus a fifth too high. The moduli are Voigt's averages, an upper bound. Neighbours are counted within 1.32 times the cation's usual distance to its three nearest anions, and their means are over the cations. The mean bond length averages each kind of bond's median. The formation energy is from the elements' crystals and molecules, whose runs had their own cutoff and k-meshes, with no correction. The electrons' responses are plain r²SCAN's. ε∞ is from our DFT code, by perturbation theory on a 3×3×3 mesh, with the cells as VASP had relaxed them. The ions' part of κ is VASP's, with Born charges from a finite field at one k-point. The spectrum is VASP's, of independent electrons on a 3×3×3 mesh, with the empty bands raised by HSE06's shift. Tauc's line is fitted where α is 30,000 to 200,000 per cm, and no gap is given where it ends well below the cells' lowest transitions. The index is at 633 nm, from our DFT code's ε∞, with that spectrum's dispersion.", "check_against_measurements": {"summary": "Against measurements on dense films and bulk glasses of oxides and oxynitrides, this method's mean error, and its root-mean-square error in a change, were: density 1% low and 5% (45 cases); Young's modulus 18% low and 21% (29 cases); index 1% high and 3% (34 cases); dielectric constant κ 3% low and 37% (76 cases); Tauc gap 13% low and 23% (31 cases, and 1 with no value). Over amorphous materials of all sorts, they were 1% high and 2% for 50 bond lengths, and 1% high and 13% for 53 coordination numbers. No formation energy or thermal conductivity was compared. Those cases had ε∞ from VASP's finite field at one k-point, so the index and κ with our DFT code's ε∞ haven't been compared with measurements.", "properties": {"density": {"bar": "met", "least_change_taken_as_resolved": "12%"}, "Young's modulus": {"bar": "missed, with an error in a change of 21% (23% among films), against a bar of 11% and 64% for predicting no change", "least_change_taken_as_resolved": "26%"}, "refractive index": {"bar": "missed, with an error in a change of 4.1% among films, against a bar of 3.5% and 19% for predicting no change", "least_change_taken_as_resolved": "7%"}, "dielectric constant κ": {"bar": "missed, with an error in a change of 37% (45% among films), against a bar of 15% and 90% for predicting no change", "least_change_taken_as_resolved": "57%"}, "mean bond length": {"bar": "missed, with an error in a change of 2.7% among films, against a bar of 2% and 22% for predicting no change", "least_change_taken_as_resolved": "4%"}, "mean coordination number": {"bar": "missed, with an error in a change of 13% (15% among films), against a bar of 10% and 69% for predicting no change", "least_change_taken_as_resolved": "17%"}}}, "atoms_in_the_cell": {"Ge": 6, "In": 34, "O": 63}, "density_g_per_cm3": 6.421, "youngs_modulus_gpa": 106.922, "mean_coordination": 5.425, "mean_bond_length_angstrom": 2.11, "formation_energy_ev_per_atom": -1.787, "static_dielectric_constant": 14.106, "refractive_index": 2.105, "bulk_modulus_gpa": 99.946, "shear_modulus_gpa": 40.449, "electronic_dielectric_constant": 4.196, "hse06_gap_between_levels_at_gamma_ev": 2.459, "failures": [], "structure_from_the_learned_potential": {"cubic_cell_side_angstrom": 11.177, "positions_angstrom": {"Ge": [[8.173, 0.076, 6.295], [2.496, 6.586, 3.498], [8.302, 6.935, 1.634], [2.356, 0.014, 2.064], [0.128, 10.882, 0.026], [2.6, 5.676, 9.329]], "In": [[10.169, 7.761, 9.579], [0.035, 5.832, 0.934], [10.616, 0.81, 3.519], [5.468, 9.866, 1.246], [7.772, 2.397, 8.715], [9.667, 2.591, 0.874], [10.781, 0.797, 8.127], [2.064, 0.824, 5.547], [6.995, 8.062, 6.86], [7.723, 5.77, 9.227], [6.193, 6.883, 3.884], [5.933, 2.228, 0.457], [0.875, 6.502, 6.602], [2.471, 3.437, 0.815], [4.196, 9.355, 4.34], [8.208, 10.128, 10.982], [5.231, 7.823, 9.644], [2.191, 9.162, 7.923], [7.007, 4.707, 6.278], [10.808, 4.029, 9.401], [10.516, 9.295, 5.997], [4.403, 3.753, 3.592], [8.062, 9.822, 3.52], [7.791, 2.514, 3.549], [4.211, 6.27, 6.435], [9.543, 6.085, 4.314], [5.098, 1.478, 5.957], [2.406, 8.374, 11.15], [4.866, 5.821, 0.898], [4.58, 3.204, 8.65], [1.449, 3.745, 4.636], [9.952, 3.261, 6.25], [2.979, 0.838, 10.037], [5.757, 10.887, 8.926]], "O": [[4.323, 8.012, 0.587], [3.612, 4.97, 8.064], [2.989, 2.934, 9.998], [5.42, 9.025, 8.0], [6.285, 3.298, 9.878], [4.908, 0.515, 11.096], [5.214, 7.864, 5.462], [0.581, 7.471, 11.003], [6.031, 3.017, 7.123], [7.994, 9.487, 5.663], [7.531, 0.524, 9.694], [5.354, 5.082, 4.966], [11.06, 4.874, 5.522], [0.21, 8.229, 7.873], [8.47, 4.001, 4.887], [2.457, 3.381, 2.906], [1.383, 10.015, 1.014], [2.484, 5.636, 5.057], [9.469, 5.646, 2.097], [1.091, 5.932, 2.716], [2.574, 8.298, 3.593], [3.905, 10.578, 2.469], [6.035, 6.103, 10.39], [10.173, 9.871, 10.303], [2.82, 5.439, 11.077], [9.5, 10.521, 7.348], [2.865, 9.929, 9.705], [3.865, 10.953, 5.573], [10.817, 7.447, 5.232], [4.251, 1.09, 8.276], [9.893, 2.625, 2.93], [1.507, 0.301, 3.529], [8.529, 4.321, 7.871], [10.373, 0.558, 1.213], [6.553, 0.254, 6.925], [8.847, 1.672, 7.034], [8.64, 7.911, 0.255], [0.14, 2.782, 7.821], [8.252, 0.683, 4.574], [7.479, 10.66, 1.67], [0.265, 2.004, 5.176], [7.75, 6.549, 5.374], [4.682, 3.698, 1.366], [5.773, 2.252, 4.066], [2.266, 1.292, 0.902], [8.355, 7.653, 8.499], [9.705, 5.676, 10.183], [6.11, 6.198, 7.61], [3.1, 7.376, 9.293], [5.963, 8.969, 3.178], [0.778, 0.643, 9.869], [2.629, 7.674, 6.617], [7.625, 2.653, 1.48], [1.054, 10.736, 6.893], [6.297, 9.406, 10.533], [10.172, 10.092, 4.06], [9.501, 2.489, 9.999], [3.18, 2.616, 5.502], [0.34, 3.84, 0.331], [0.998, 5.523, 8.611], [4.062, 5.995, 2.852], [6.726, 6.179, 1.974], [8.527, 7.792, 3.153]]}}, "structure_relaxed_by_dft": {"cubic_cell_side_angstrom": 11.141, "positions_angstrom": {"Ge": [[8.143, 0.069, 6.268], [2.469, 6.573, 3.491], [8.274, 6.897, 1.616], [2.35, 0.016, 2.07], [0.135, 10.848, 0.03], [2.578, 5.65, 9.308]], "In": [[10.135, 7.735, 9.544], [0.031, 5.805, 0.925], [10.572, 0.802, 3.509], [5.451, 9.832, 1.238], [7.742, 2.382, 8.679], [9.653, 2.593, 0.865], [10.731, 0.784, 8.125], [2.053, 0.832, 5.55], [6.97, 8.041, 6.843], [7.689, 5.728, 9.213], [6.193, 6.866, 3.873], [5.923, 2.217, 0.446], [0.88, 6.485, 6.584], [2.46, 3.424, 0.819], [4.186, 9.325, 4.33], [8.192, 10.11, 10.947], [5.212, 7.795, 9.611], [2.214, 9.144, 7.893], [7.0, 4.698, 6.253], [10.761, 4.003, 9.352], [10.518, 9.272, 5.983], [4.385, 3.732, 3.588], [8.04, 9.791, 3.5], [7.775, 2.52, 3.52], [4.196, 6.251, 6.413], [9.532, 6.066, 4.296], [5.082, 1.473, 5.938], [2.396, 8.342, 11.123], [4.844, 5.796, 0.904], [4.566, 3.205, 8.604], [1.431, 3.733, 4.618], [9.924, 3.244, 6.229], [2.965, 0.849, 9.999], [5.72, 10.846, 8.904]], "O": [[4.313, 7.985, 0.594], [3.583, 4.953, 8.028], [2.983, 2.949, 9.964], [5.37, 8.996, 7.962], [6.27, 3.312, 9.843], [4.879, 0.51, 11.05], [5.199, 7.838, 5.445], [0.569, 7.452, 10.972], [6.031, 3.009, 7.094], [7.933, 9.463, 5.629], [7.488, 0.533, 9.674], [5.35, 5.064, 4.941], [11.026, 4.862, 5.52], [0.224, 8.202, 7.857], [8.452, 3.997, 4.858], [2.44, 3.365, 2.899], [1.38, 9.971, 1.025], [2.478, 5.612, 5.05], [9.434, 5.603, 2.084], [1.049, 5.911, 2.73], [2.553, 8.29, 3.569], [3.913, 10.565, 2.473], [6.009, 6.078, 10.366], [10.148, 9.853, 10.241], [2.791, 5.436, 11.066], [9.46, 10.468, 7.33], [2.875, 9.901, 9.686], [3.85, 10.918, 5.561], [10.802, 7.432, 5.2], [4.22, 1.098, 8.229], [9.884, 2.635, 2.92], [1.5, 0.295, 3.538], [8.53, 4.304, 7.844], [10.321, 0.545, 1.214], [6.525, 0.256, 6.916], [8.819, 1.662, 7.002], [8.626, 7.901, 0.255], [0.165, 2.756, 7.788], [8.227, 0.688, 4.543], [7.449, 10.647, 1.662], [0.256, 1.995, 5.161], [7.748, 6.537, 5.375], [4.665, 3.675, 1.368], [5.762, 2.232, 4.046], [2.24, 1.29, 0.899], [8.315, 7.62, 8.482], [9.661, 5.64, 10.17], [6.081, 6.167, 7.599], [3.082, 7.352, 9.258], [5.949, 8.935, 3.157], [0.791, 0.646, 9.838], [2.628, 7.673, 6.566], [7.615, 2.669, 1.454], [1.048, 10.699, 6.878], [6.291, 9.366, 10.497], [10.145, 10.043, 4.048], [9.483, 2.438, 9.951], [3.182, 2.622, 5.493], [0.34, 3.814, 0.319], [0.974, 5.504, 8.587], [4.034, 5.977, 2.844], [6.7, 6.136, 1.964], [8.491, 7.756, 3.139]]}}, "run_times": ["r²SCAN response to a field in our DFT code, 4 runs (103 atoms): 29 to 34 s each on one H100."]}